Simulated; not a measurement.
{"formula": "HfNb2Cr8Al", "space_group": "R3m", "property": "plasma frequency and Fermi velocity", "method": {"name": "r²SCAN", "program": "The DFT code and BoltzTraP2 26.3.1", "known_error": "In our tests on 28 metals, its plasma frequencies missed the measured ones by 13% in the median and were mostly too high, most of all in the magnets Fe and FeSn, at 1.7 and 2.6 times the measured."}, "notes": ["BoltzTraP2 interpolated the bands from 1030 irreducible k-points. The sums over the Fermi surface are at 300 K, without spin–orbit coupling. The plasma frequency is Drude's, unscreened. All electrons are taken to have one mean free path λ, which isn't calculated. Correlations that make electrons heavier are left out.", "The remaining notes are on the crystal's structure and ground state.", "r²SCAN puts the magnetic metals Cr, Fe and Co too low in energy beside many of their compounds, so one that has been made can seem unstable, most of all where that element is among its competing phases."], "structure": {"cell": {"a": 4.883, "c": 23.855}, "sites": [["Hf", "3a", 0, 0, 0], ["Nb", "3a", 0, 0, 0.1266], ["Nb", "3a", 0, 0, 0.5028], ["Cr", "3a", 0, 0, 0.3137], ["Cr", "3a", 0, 0, 0.8135], ["Cr", "9b", 0.1674, 0.8326, 0.3968], ["Cr", "9b", 0.1666, 0.8334, 0.8969], ["Al", "3a", 0, 0, 0.6259]], "relaxed_in": "r²SCAN", "starting_structure": "a calculated one, made by putting other elements into a structure from the Materials Project or the Crystallography Open Database and relaxing it with the learned potential PET-OMat"}, "values": {"plasma_frequency_eV": 3.52, "rms_fermi_velocity_1e5_m_per_s": 3.39, "resistivity_times_mean_free_path_1e-16_ohm_m2": 14.3, "lowest_plasma_frequency_eV": 3.23, "highest_plasma_frequency_eV": 3.66, "resistivity_times_mean_free_path_along_best_axis_1e-16_ohm_m2": 13.3, "resistivity_times_mean_free_path_along_worst_axis_1e-16_ohm_m2": 17.0}, "ground_state": {"method": "r²SCAN", "program": "dft", "energy_above_hull_meV_per_atom": 212, "magnetic_order": "none"}, "notes_on_the_results": {"notes": ["The plasma frequency is 3.66 eV in the ab plane and 3.23 along c, with a root mean square of 3.52. On their own k-mesh, these sums have 0.56 states per eV and atom at the Fermi level.", "The resistivity times λ is 13.3 × 10⁻¹⁶ Ω m² in the ab plane and 17.0 along c, with a harmonic mean of 14.3."]}, "run_times": {"this_property": ["r²SCAN single point with band energies (12 atoms, 256 k-points, bands at 58 k-points): 34 s on 4 vCPUs (AMD EPYC).", "r²SCAN single point with band energies, 6 runs (12 atoms, 256 k-points): from 16 s (bands at 144 k-points) to 54 s (bands at 1,030 k-points) on 16 vCPUs (AMD EPYC), summing to 3.1 min.", "BoltzTraP2, band interpolation and Boltzmann transport, 4 runs (12 atoms, 10 bands): from 5 s (58 irreducible k-points) to 10 s (1,030 irreducible k-points) on 4 vCPUs (AMD EPYC), summing to 25 s.", "Together these used 53 vCPU-minutes."]}}